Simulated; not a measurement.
{"material": "amorphous Si₀.₇Er₀.₃O₁.₈₅ on 4H-SiC", "family": "amorphous insulators on GaN and silicon carbide", "design": {"channel": "4H-SiC", "host": "Si", "guest": "Er", "share": 0.3, "nitrogen": 0}, "what": "one cell of amorphous Si₀.₇Er₀.₃O₁.₈₅", "formula": "Er12O74Si28", "method": "Quenched from the melt with the learned potential PET-MAD, which also gave the vibrations, and relaxed with its cell in r²SCAN (our DFT code). The gap with vibrations is from one snapshot, so its difference from the gap at rest is noisy. A gap is at Γ. It passes over one filled level for every 20 anions, and up to as many empty ones that are spread over fewer than ten atoms. The optical permittivity is from r²SCAN in VASP.", "check_against_measurements": {"summary": "Barriers for holes were compared with 18 photoemission values from three groups, mostly of simple oxides on GaN. A change of insulator within one group's values was 0.63 eV off, against 1.03 eV for predicting no change, but among the metal oxides alone it was hardly better than predicting no change. Barriers for electrons failed the same check (1.6 eV off, no better than no change), and oxynitrides, the interface's own dipole and the other properties are unchecked.", "properties": {"barrier for holes": {"bar": "missed, with an error in a change of 0.63 eV, where 0.5 was allowed and predicting no change gives 1.03", "least_change_taken_as_resolved": "0.65 eV"}}, "failed": {"barrier for electrons": "an error in a change of 1.63 eV, against a bar of 0.50 and 1.60 for predicting no change"}}, "known_limit": "Against 12 measured cases on GaN and SiC, ten of this method's conduction edges were within about 0.8 eV, as often high as low. MgO's was about 3 eV too low, and that of an oxide of Al and Ti 1.5 eV too high. So a change in the barrier for electrons between insulators was no better than predicting none. Where our DFT code holds a lanthanide's 4f shell in the core, it uses pslibrary's PAW files with an added f projector. That projector was set by agreement with VASP, so a repeat in VASP isn't wholly independent.", "caveats": ["The learned potential treated Er as Y. DFT has Er with its 4f shell in the core, so the edges leave out any 4f levels.", "By our own rule, a cell is partly crystallised if its cations' strongest Bragg peak is over half a perfect crystal's. Glassy ones have 0.15 to 0.4 of it, and some lie between.", "The hybrid's gaps of these glasses can miss those of real films by about 2 eV either way. Silica's is 9.9 eV against a measured 8.9 (Afanas'ev and Stesmans, 2000), and MgO's barriers on GaN are 2.3 eV for holes and 0.1 for electrons, against a measured 1.2 and 2.8 (Supardan and colleagues, 2019)."], "quench_ps": 13.8, "partly_crystallised": false, "density_g_cm3": 4.184, "optical_permittivity_zz": 2.615, "gap_ev": {"r2scan": 4.854, "hse06": 5.926, "dielectric_dependent_pbe0": 7.953, "dielectric_dependent_pbe0_with_vibrations": 7.791}, "cations": {"Er": {"anions_around": 6.25, "median_bond_angstrom": 2.269}, "Si": {"anions_around": 4.0, "median_bond_angstrom": 1.628}}, "largest_force_left_ev_angstrom": 0.035, "structure_from_learned_potential": {"lattice_angstrom": [[11.735, 0.0, 0.0], [0.0, 11.735, 0.0], [0.0, 0.0, 11.735]], "sites_fractional": [["Si", 0.5625, 0.3713, 0.5456], ["Er", 0.6144, 0.8559, 0.0681], ["Er", 0.9328, 0.1672, 0.2392], ["Er", 0.853, 0.4468, 0.1744], ["Si", 0.6583, 0.0557, 0.82], ["O", 0.6741, 0.4579, 0.2398], ["O", 0.8735, 0.7965, 0.5185], ["O", 0.2593, 0.2167, 0.4698], ["Si", 0.1434, 0.6773, 0.7971], ["O", 0.045, 0.1563, 0.0486], ["O", 0.6261, 0.6545, 0.0474], ["O", 0.0587, 0.1568, 0.3824], ["Si", 0.5941, 0.6456, 0.9116], ["O", 0.3003, 0.862, 0.5977], ["O", 0.4383, 0.9542, 0.0215], ["O", 0.2394, 0.2967, 0.0447], ["O", 0.6826, 0.9878, 0.1825], ["O", 0.02, 0.7803, 0.2364], ["O", 0.2289, 0.405, 0.5799], ["Er", 0.298, 0.7941, 0.0159], ["O", 0.8438, 0.1075, 0.0879], ["Si", 0.5165, 0.6061, 0.4822], ["Er", 0.4219, 0.163, 0.3612], ["Si", 0.7415, 0.9144, 0.281], ["O", 0.7862, 0.7924, 0.2335], ["O", 0.0369, 0.6373, 0.8679], ["Si", 0.163, 0.4586, 0.6967], ["O", 0.9313, 0.0049, 0.9027], ["O", 0.9072, 0.6188, 0.337], ["Er", 0.5008, 0.5779, 0.175], ["O", 0.209, 0.9751, 0.4349], ["Si", 0.0874, 0.0225, 0.396], ["Si", 0.9325, 0.4312, 0.6082], ["O", 0.4196, 0.4141, 0.0989], ["O", 0.4986, 0.5567, 0.8811], ["O", 0.7425, 0.3203, 0.0502], ["O", 0.5386, 0.9943, 0.7776], ["Si", 0.5165, 0.7859, 0.5704], ["O", 0.151, 0.754, 0.4596], ["Si", 0.1135, 0.8697, 0.1833], ["O", 0.5464, 0.5048, 0.5691], ["Si", 0.819, 0.3462, 0.939], ["O", 0.7156, 0.1577, 0.7464], ["Si", 0.3547, 0.2983, 0.1301], ["Si", 0.3096, 0.2909, 0.5718], ["O", 0.8363, 0.3304, 0.6269], ["O", 0.5248, 0.9195, 0.5475], ["O", 0.578, 0.1108, 0.4528], ["O", 0.3791, 0.1251, 0.8767], ["Si", 0.9014, 0.7083, 0.2333], ["Si", 0.2528, 0.8905, 0.7218], ["O", 0.4219, 0.6875, 0.5471], ["O", 0.1481, 0.5984, 0.6765], ["O", 0.8953, 0.233, 0.9057], ["O", 0.7082, 0.6403, 0.8335], ["O", 0.7538, 0.9838, 0.5453], ["Si", 0.8681, 0.9303, 0.4836], ["O", 0.1661, 0.188, 0.8635], ["O", 0.3642, 0.8233, 0.3918], ["O", 0.249, 0.0748, 0.0445], ["O", 0.7975, 0.8339, 0.9865], ["O", 0.3167, 0.2272, 0.692], ["O", 0.9968, 0.9795, 0.4942], ["O", 0.0002, 0.3381, 0.2391], ["O", 0.1456, 0.8119, 0.7537], ["O", 0.7724, 0.2599, 0.2719], ["O", 0.5536, 0.7809, 0.704], ["O", 0.36, 0.8629, 0.8091], ["Si", 0.733, 0.2914, 0.7135], ["Si", 0.2735, 0.1416, 0.7892], ["Si", 0.3834, 0.8742, 0.2644], ["O", 0.7457, 0.3704, 0.8252], ["O", 0.6106, 0.3183, 0.6593], ["O", 0.887, 0.4581, 0.9802], ["O", 0.8792, 0.5625, 0.6209], ["O", 0.6476, 0.3542, 0.441], ["O", 0.8889, 0.6287, 0.1233], ["Er", 0.3344, 0.5066, 0.9423], ["Si", 0.2513, 0.8443, 0.469], ["Si", 0.4985, 0.8653, 0.8], ["Si", 0.659, 0.3368, 0.305], ["O", 0.6399, 0.0826, 0.9521], ["O", 0.3042, 0.284, 0.2573], ["O", 0.6451, 0.8989, 0.3764], ["O", 0.351, 0.6337, 0.0796], ["O", 0.2375, 0.4321, 0.8047], ["O", 0.4886, 0.5725, 0.3567], ["O", 0.7417, 0.9478, 0.799], ["O", 0.2524, 0.8483, 0.2093], ["O", 0.8864, 0.7936, 0.7893], ["O", 0.2282, 0.0244, 0.733], ["Si", 0.3843, 0.0782, 0.0082], ["Er", 0.768, 0.711, 0.6665], ["Er", 0.8753, 0.6499, 0.9388], ["Si", 0.9253, 0.1199, 0.9788], ["O", 0.0735, 0.9856, 0.2582], ["O", 0.4752, 0.7981, 0.1922], ["O", 0.0337, 0.4066, 0.7008], ["O", 0.5408, 0.7861, 0.9071], ["O", 0.5534, 0.2606, 0.2581], ["O", 0.4082, 0.0078, 0.2693], ["O", 0.0016, 0.4385, 0.4861], ["Er", 0.0041, 0.6498, 0.4896], ["Er", 0.1277, 0.3273, 0.3766], ["O", 0.1186, 0.8568, 0.0488], ["O", 0.8488, 0.9741, 0.3467], ["Er", 0.6562, 0.1689, 0.114], ["Si", 0.1722, 0.1824, 0.0012], ["Si", 0.8463, 0.8961, 0.8732], ["Si", 0.6258, 0.9894, 0.4814], ["O", 0.4375, 0.316, 0.5202], ["O", 0.6204, 0.7052, 0.5132], ["O", 0.4362, 0.1854, 0.085], ["O", 0.2556, 0.6675, 0.8766]]}, "structure_after_r2scan": {"lattice_angstrom": [[11.315, 0.006, 0.543], [0.006, 11.416, 0.058], [0.543, 0.058, 12.247]], "sites_fractional": [["Si", 0.5881, 0.3637, 0.5276], ["Er", 0.6093, 0.8612, 0.0505], ["Er", 0.9449, 0.1694, 0.2227], ["Er", 0.8591, 0.4523, 0.181], ["Si", 0.6767, 0.0476, 0.8186], ["O", 0.6657, 0.455, 0.2363], ["O", 0.8522, 0.7977, 0.5133], ["O", 0.2528, 0.2531, 0.478], ["Si", 0.1589, 0.6874, 0.8378], ["O", 0.0431, 0.1753, 0.043], ["O", 0.6227, 0.6584, 0.0396], ["O", 0.0529, 0.1684, 0.3727], ["Si", 0.6, 0.6399, 0.9101], ["O", 0.2506, 0.8527, 0.601], ["O", 0.4303, 0.9432, 0.0112], ["O", 0.2499, 0.3037, 0.041], ["O", 0.6701, 0.9737, 0.1747], ["O", 0.997, 0.7714, 0.2691], ["O", 0.2637, 0.4363, 0.6109], ["Er", 0.2947, 0.7883, 0.0454], ["O", 0.8433, 0.1047, 0.0879], ["Si", 0.5185, 0.6018, 0.4625], ["Er", 0.4009, 0.1629, 0.3638], ["Si", 0.7117, 0.9101, 0.2807], ["O", 0.757, 0.7786, 0.2472], ["O", 0.0505, 0.6338, 0.9124], ["Si", 0.1828, 0.4779, 0.7223], ["O", 0.9511, 0.01, 0.9045], ["O", 0.8766, 0.59, 0.3232], ["Er", 0.4967, 0.5763, 0.1778], ["O", 0.192, 0.9824, 0.4391], ["Si", 0.0712, 0.0311, 0.3974], ["Si", 0.9579, 0.4431, 0.6104], ["O", 0.4303, 0.4105, 0.1047], ["O", 0.5044, 0.5461, 0.8883], ["O", 0.6834, 0.3025, 0.011], ["O", 0.5637, 0.9848, 0.7686], ["Si", 0.5286, 0.7675, 0.5675], ["O", 0.1276, 0.7544, 0.4542], ["Si", 0.0999, 0.8605, 0.208], ["O", 0.5926, 0.5037, 0.5234], ["Si", 0.7945, 0.347, 0.934], ["O", 0.7237, 0.1655, 0.7551], ["Si", 0.3584, 0.2923, 0.1271], ["Si", 0.3204, 0.3121, 0.5749], ["O", 0.863, 0.334, 0.6251], ["O", 0.4972, 0.9042, 0.5626], ["O", 0.5231, 0.1127, 0.4772], ["O", 0.3981, 0.1309, 0.8705], ["Si", 0.878, 0.7002, 0.2382], ["Si", 0.2604, 0.8872, 0.7248], ["O", 0.4297, 0.6657, 0.5631], ["O", 0.1754, 0.6208, 0.7194], ["O", 0.89, 0.2381, 0.9078], ["O", 0.7265, 0.6347, 0.8365], ["O", 0.7186, 0.9894, 0.5353], ["Si", 0.8379, 0.9328, 0.4721], ["O", 0.1803, 0.1975, 0.8609], ["O", 0.3538, 0.8222, 0.3998], ["O", 0.2453, 0.0768, 0.0321], ["O", 0.8001, 0.8372, 0.9813], ["O", 0.3347, 0.2326, 0.6832], ["O", 0.9627, 0.9956, 0.487], ["O", 0.0062, 0.3454, 0.2344], ["O", 0.1584, 0.8285, 0.8072], ["O", 0.7768, 0.2613, 0.2333], ["O", 0.5991, 0.7678, 0.6822], ["O", 0.386, 0.8389, 0.7625], ["Si", 0.746, 0.2994, 0.709], ["Si", 0.2956, 0.1485, 0.7847], ["Si", 0.3742, 0.8712, 0.2737], ["O", 0.7566, 0.3838, 0.8129], ["O", 0.6315, 0.3215, 0.6421], ["O", 0.8554, 0.4532, 0.9966], ["O", 0.8956, 0.5755, 0.6167], ["O", 0.671, 0.3188, 0.4222], ["O", 0.8899, 0.6364, 0.1232], ["Er", 0.3341, 0.5024, 0.9601], ["Si", 0.2293, 0.8451, 0.4746], ["Si", 0.5229, 0.8504, 0.7772], ["Si", 0.6571, 0.3255, 0.2919], ["O", 0.6489, 0.0491, 0.9506], ["O", 0.2928, 0.2747, 0.2491], ["O", 0.6026, 0.9218, 0.3722], ["O", 0.3407, 0.6221, 0.1005], ["O", 0.236, 0.4365, 0.8313], ["O", 0.4648, 0.5699, 0.3529], ["O", 0.7781, 0.947, 0.7876], ["O", 0.2396, 0.8373, 0.2309], ["O", 0.9204, 0.7866, 0.8017], ["O", 0.257, 0.0265, 0.7361], ["Si", 0.388, 0.0752, 0.9955], ["Er", 0.8012, 0.7262, 0.6893], ["Er", 0.872, 0.6472, 0.9512], ["Si", 0.9271, 0.1266, 0.9778], ["O", 0.0606, 0.9865, 0.2684], ["O", 0.4671, 0.7975, 0.1901], ["O", 0.0493, 0.428, 0.7032], ["O", 0.5531, 0.7813, 0.8885], ["O", 0.5489, 0.2439, 0.2592], ["O", 0.3917, 0.0099, 0.2699], ["O", 0.0267, 0.4515, 0.4852], ["Er", 0.9774, 0.6493, 0.4557], ["Er", 0.1298, 0.3355, 0.3632], ["O", 0.1092, 0.8464, 0.0798], ["O", 0.8241, 0.9653, 0.3398], ["Er", 0.6496, 0.1567, 0.1073], ["Si", 0.1789, 0.1937, 0.9919], ["Si", 0.8701, 0.8976, 0.874], ["Si", 0.5857, 0.9918, 0.4881], ["O", 0.452, 0.3293, 0.5116], ["O", 0.6144, 0.7142, 0.4659], ["O", 0.4395, 0.1755, 0.0772], ["O", 0.2739, 0.6758, 0.9077]]}, "run_times": ["r²SCAN and HSE06 on the channel's crystal in our DFT code (8 atoms): 8 s on 16 vCPUs (Intel Xeon).", "melt, quench and vibrations of the glass with PET-MAD, 6 runs (114 atoms): 875 to 1,836 s each on 4 vCPUs (AMD EPYC, Intel Xeon).", "r²SCAN relaxation of the glass in our DFT code, 6 runs (114 atoms): 257 to 778 s each on 16 vCPUs (AMD EPYC, Intel Xeon).", "levels of the glass in our DFT code, once with HSE06 and twice with dielectric-dependent PBE0, 6 runs (114 atoms): 274 to 565 s each on 16 vCPUs (AMD EPYC).", "melt and quench of the insulator on the channel with PET-MAD, 10 runs (277 atoms): 993 to 1,587 s each on 16 vCPUs (AMD EPYC).", "r²SCAN relaxation of the stack in our DFT code, 10 runs (373 atoms): 217 to 837 s each on 16 vCPUs (AMD EPYC, Intel Xeon)."]}